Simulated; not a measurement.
{"material": "amorphous In₄₈Zn₂₆Zr₂₆ oxide", "family": "amorphous oxide semiconductors", "design": {"base": "In", "second": "Zr", "second_percent": 26, "third": "Zn", "third_percent": 26, "fourth": null, "fourth_percent": 0}, "nominal_atomic_percent": {"In": 19.2, "O": 60.0, "Zn": 10.4, "Zr": 10.4}, "method": "One cell of this glass, which learned potentials quenched from the melt and DFT then relaxed. One cell's values scatter about the glass's. Springs kept the hot anions from pairing. So fast a quench leaves more disorder than a real glass has, and the composition may really crystallise or unmix. VASP then calculated the cells in r²SCAN+rVV10 at one k-point, without spin. A cell counts as relaxed if no force is over 0.15 eV/Å. A learned potential proposes how the ions follow a strain or a field, and directions in which it slides are pinned. That can leave one cell's modulus a fifth too high. The moduli are Voigt's averages, an upper bound. Neighbours are counted within 1.32 times the cation's usual distance to its three nearest anions, and their means are over the cations. The mean bond length averages each kind of bond's median. The formation energy is from the elements' crystals and molecules, whose runs had their own cutoff and k-meshes, with no correction. The electrons' responses are plain r²SCAN's. ε∞ is from our DFT code, by perturbation theory on a 3×3×3 mesh, with the cells as VASP had relaxed them. The ions' part of κ is VASP's, with Born charges from a finite field at one k-point. The spectrum is VASP's, of independent electrons on a 3×3×3 mesh, with the empty bands raised by HSE06's shift. Tauc's line is fitted where α is 30,000 to 200,000 per cm, and no gap is given where it ends well below the cells' lowest transitions. The index is at 633 nm, from our DFT code's ε∞, with that spectrum's dispersion.", "check_against_measurements": {"summary": "Against measurements on dense films and bulk glasses of oxides and oxynitrides, this method's mean error, and its root-mean-square error in a change, were: density 1% low and 5% (45 cases); Young's modulus 18% low and 21% (29 cases); index 1% high and 3% (34 cases); dielectric constant κ 3% low and 37% (76 cases); Tauc gap 13% low and 23% (31 cases, and 1 with no value). Over amorphous materials of all sorts, they were 1% high and 2% for 50 bond lengths, and 1% high and 13% for 53 coordination numbers. No formation energy or thermal conductivity was compared. Those cases had ε∞ from VASP's finite field at one k-point, so the index and κ with our DFT code's ε∞ haven't been compared with measurements.", "properties": {"density": {"bar": "met", "least_change_taken_as_resolved": "12%"}, "Young's modulus": {"bar": "missed, with an error in a change of 21% (23% among films), against a bar of 11% and 64% for predicting no change", "least_change_taken_as_resolved": "26%"}, "refractive index": {"bar": "missed, with an error in a change of 4.1% among films, against a bar of 3.5% and 19% for predicting no change", "least_change_taken_as_resolved": "7%"}, "dielectric constant κ": {"bar": "missed, with an error in a change of 37% (45% among films), against a bar of 15% and 90% for predicting no change", "least_change_taken_as_resolved": "57%"}, "mean bond length": {"bar": "missed, with an error in a change of 2.7% among films, against a bar of 2% and 22% for predicting no change", "least_change_taken_as_resolved": "4%"}, "mean coordination number": {"bar": "missed, with an error in a change of 13% (15% among films), against a bar of 10% and 69% for predicting no change", "least_change_taken_as_resolved": "17%"}}}, "atoms_in_the_cell": {"In": 18, "O": 59, "Zn": 10, "Zr": 11}, "density_g_per_cm3": 6.167, "youngs_modulus_gpa": 128.77, "mean_coordination": 5.513, "mean_bond_length_angstrom": 2.122, "formation_energy_ev_per_atom": -2.327, "static_dielectric_constant": 17.998, "refractive_index": 2.148, "bulk_modulus_gpa": 128.921, "shear_modulus_gpa": 48.282, "electronic_dielectric_constant": 4.43, "hse06_gap_between_levels_at_gamma_ev": 3.229, "failures": [], "structure_from_the_learned_potential": {"cubic_cell_side_angstrom": 10.804, "positions_angstrom": {"In": [[8.844, 1.069, 6.09], [7.011, 1.264, 8.673], [5.865, 6.706, 10.19], [9.197, 8.718, 4.852], [2.582, 2.487, 8.267], [10.148, 1.235, 9.566], [6.44, 2.845, 5.196], [1.84, 5.153, 10.792], [1.804, 2.457, 2.483], [10.296, 0.058, 1.965], [8.031, 9.25, 10.444], [5.857, 4.581, 2.369], [4.467, 3.311, 10.643], [4.705, 10.187, 9.454], [3.206, 4.092, 4.951], [9.523, 6.622, 9.069], [0.057, 3.761, 6.954], [2.189, 0.36, 0.037]], "O": [[6.825, 0.323, 2.319], [5.647, 10.638, 7.551], [7.866, 7.259, 6.2], [6.708, 4.704, 6.33], [5.364, 5.681, 8.389], [0.577, 2.713, 8.743], [1.19, 9.636, 1.264], [9.532, 9.22, 2.891], [7.827, 3.904, 1.577], [1.731, 8.044, 3.662], [7.478, 2.433, 7.041], [2.401, 6.736, 9.439], [10.496, 7.096, 5.02], [7.8, 10.072, 5.705], [7.25, 8.091, 3.745], [2.869, 9.994, 5.006], [2.212, 2.369, 4.504], [10.118, 4.395, 5.06], [3.082, 9.315, 10.308], [3.138, 4.236, 9.246], [0.261, 7.816, 8.303], [2.871, 1.075, 6.856], [9.824, 7.953, 10.756], [3.238, 0.784, 2.014], [10.738, 1.807, 6.211], [9.466, 6.043, 2.442], [8.269, 2.245, 4.429], [8.4, 2.458, 9.977], [8.909, 0.32, 8.101], [9.019, 0.119, 0.319], [9.356, 2.043, 2.088], [5.643, 2.542, 1.366], [2.179, 4.286, 6.861], [10.778, 9.797, 6.072], [9.284, 5.007, 7.689], [4.912, 3.413, 3.892], [6.509, 0.091, 10.32], [5.543, 0.868, 4.697], [2.628, 7.353, 6.545], [2.767, 3.662, 1.094], [3.656, 1.353, 9.745], [0.634, 10.308, 9.447], [0.68, 1.633, 0.703], [10.517, 4.926, 10.469], [5.056, 5.297, 0.605], [0.908, 0.413, 3.489], [4.234, 8.881, 3.068], [0.307, 4.059, 2.491], [2.332, 5.657, 3.961], [5.677, 8.372, 8.957], [5.061, 6.416, 3.425], [4.353, 5.682, 5.812], [7.384, 4.943, 3.905], [5.846, 3.027, 9.055], [1.337, 6.843, 1.18], [6.939, 7.887, 0.867], [5.33, 8.104, 5.819], [7.734, 5.689, 9.828], [8.323, 8.485, 8.49]], "Zn": [[10.391, 3.284, 0.692], [9.199, 5.866, 5.879], [8.551, 7.728, 2.163], [6.77, 10.185, 3.963], [5.001, 1.301, 2.796], [5.758, 8.019, 2.406], [10.127, 9.554, 8.017], [0.868, 7.971, 6.378], [8.811, 5.344, 0.68], [4.366, 0.101, 5.999]], "Zr": [[6.336, 6.323, 5.085], [1.405, 0.625, 5.476], [7.571, 1.72, 1.056], [0.664, 6.344, 3.057], [1.177, 8.289, 10.325], [9.13, 3.803, 3.36], [3.4, 5.857, 7.797], [7.092, 4.364, 8.24], [6.693, 8.787, 7.17], [3.479, 7.399, 4.64], [2.487, 9.805, 2.917]]}}, "structure_relaxed_by_dft": {"cubic_cell_side_angstrom": 10.792, "positions_angstrom": {"In": [[8.825, 1.043, 6.084], [6.991, 1.256, 8.662], [5.859, 6.704, 10.171], [9.17, 8.694, 4.841], [2.581, 2.498, 8.257], [10.134, 1.233, 9.544], [6.436, 2.824, 5.193], [1.848, 5.154, 10.79], [1.803, 2.46, 2.485], [10.278, 0.06, 1.969], [8.023, 9.255, 10.41], [5.844, 4.573, 2.362], [4.463, 3.305, 10.627], [4.69, 10.176, 9.443], [3.203, 4.085, 4.948], [9.522, 6.601, 9.068], [0.055, 3.749, 6.949], [2.183, 0.368, 0.037]], "O": [[6.847, 0.346, 2.343], [5.635, 10.621, 7.543], [7.851, 7.234, 6.176], [6.704, 4.68, 6.311], [5.379, 5.683, 8.361], [0.577, 2.719, 8.746], [1.181, 9.64, 1.265], [9.556, 9.193, 2.895], [7.804, 3.886, 1.58], [1.738, 8.035, 3.628], [7.485, 2.424, 7.034], [2.418, 6.743, 9.435], [10.491, 7.082, 5.003], [7.772, 10.046, 5.707], [7.235, 8.093, 3.731], [2.855, 9.963, 5.012], [2.209, 2.358, 4.511], [10.124, 4.378, 5.053], [3.084, 9.302, 10.325], [3.138, 4.246, 9.239], [0.272, 7.799, 8.306], [2.853, 1.066, 6.863], [9.804, 7.967, 10.752], [3.238, 0.79, 2.011], [10.713, 1.788, 6.236], [9.453, 6.04, 2.428], [8.272, 2.24, 4.424], [8.383, 2.466, 9.943], [8.886, 0.296, 8.105], [9.009, 0.133, 0.316], [9.362, 2.056, 2.079], [5.638, 2.542, 1.353], [2.18, 4.288, 6.862], [10.749, 9.779, 6.059], [9.268, 4.997, 7.676], [4.907, 3.399, 3.885], [6.495, 0.087, 10.318], [5.536, 0.866, 4.695], [2.633, 7.365, 6.544], [2.785, 3.673, 1.114], [3.653, 1.353, 9.728], [0.64, 10.303, 9.425], [0.683, 1.644, 0.699], [10.499, 4.946, 10.451], [5.045, 5.3, 0.599], [0.909, 0.42, 3.496], [4.262, 8.905, 3.092], [0.313, 4.07, 2.483], [2.331, 5.655, 3.97], [5.657, 8.37, 8.946], [5.047, 6.404, 3.408], [4.35, 5.672, 5.804], [7.386, 4.945, 3.886], [5.82, 3.017, 9.018], [1.337, 6.843, 1.177], [6.933, 7.889, 0.854], [5.321, 8.089, 5.805], [7.724, 5.677, 9.816], [8.304, 8.438, 8.472]], "Zn": [[10.402, 3.291, 0.673], [9.183, 5.843, 5.86], [8.555, 7.734, 2.13], [6.713, 10.138, 3.958], [4.989, 1.315, 2.797], [5.74, 7.991, 2.379], [10.113, 9.53, 8.008], [0.861, 7.951, 6.382], [8.776, 5.325, 0.682], [4.354, 0.109, 5.996]], "Zr": [[6.326, 6.3, 5.071], [1.388, 0.613, 5.488], [7.564, 1.721, 1.053], [0.659, 6.339, 3.063], [1.183, 8.278, 10.329], [9.128, 3.792, 3.355], [3.406, 5.86, 7.796], [7.097, 4.349, 8.23], [6.682, 8.772, 7.159], [3.479, 7.403, 4.643], [2.488, 9.801, 2.919]]}}, "run_times": ["r²SCAN response to a field in our DFT code, 4 runs (98 to 105 atoms): 29 to 35 s each on one H100."]}